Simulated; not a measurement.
{"defect": "interstitial H", "place": "4.1 Å into the Si₀.₇₅Ge₀.₂₅ from interface 1, the (001) interface of Si₀.₇₅Ge₀.₂₅ under Si", "stack": "Si on Si₀.₇₅Ge₀.₂₅(001)", "series": ["interstitial H in a stack of Si on Si₀.₇₅Ge₀.₂₅(001), by its depth at interface 1, the (001) interface of Si₀.₇₅Ge₀.₂₅ under Si"], "model": "The clean cell has 240 atoms and is 12.3 × 12.3 Å in the plane. It repeats 16 Å of Si₀.₇₅Ge₀.₂₅ and 16 Å of Si, with no vacuum. The cell is a coherent (001) superlattice of 16 Å of Si₀.₇₅Ge₀.₂₅ and 16 Å of Si, with Si₀.₇₅Ge₀.₂₅'s r²SCAN lattice constant in the plane (a = 5.495 Å). The Si is stretched by 0.9%. The alloy is quasi-random, with nearly its mean composition in each plane, and its band edges are those of a small cell that was chosen to match larger random ones'. It was built from the ideal lattices, and r²SCAN relaxed its atoms and, with the alloy ordered, its period.", "method": "Plane-wave PAW DFT in our DFT code, with waves that fade out about a cutoff of 510 eV and end at 561, the one k-point (¼, ¼, ¼) and 0.01 eV of Gaussian smearing. The meta-GGA r²SCAN and the screened hybrid HSE06 each relaxed all the atoms, at a fixed lattice. The learned potential PET-MAD, which knows no charge, relaxed 60 starts near this site and proposed 28 forms. Rough neutral single points, and then the relaxed states' orbitals, suggested which charges could be stable with the Fermi level between about -0.3 and 1.1 eV on HSE06's scale below. No charge past ±4 was tried, nor past ±2 in a cell that differs from the clean one only by an O atom or an added H. r²SCAN relaxed the likeliest forms, and some that were built by rule, with the charge +1, 0 or −1. In each charge that it held, it also relaxed any new form among the lowest two that another learned potential found from those forms and 32 or more distortions. That search had two rounds, whose starts and forms are counted together, repeats included. The second had more and other distortions, and handed up to twice as many forms to r²SCAN. HSE06 relaxed the lowest of them and further starts, with the charge +1, 0 or −1. Each charge's lowest state was then solved again, in every functional, with a free spin and a search for lower electronic states. A charge counts only if it stays at the defect. Its periodic images are removed by this study's own solution of Komsa and Pasquarello's model, with a Gaussian charge and a fitted dipole between layers of calculated permittivity, lined up at the far atoms. As a check, HSE06 relaxed each state again in a cell of twice the area, without that search. A layer's band edges are calculated apart, in the same functional on a k-mesh, and lined up by the potential at its inner atoms. They are the bulk material's, and lack a thin layer's confinement, though a monolayer's are those of the lone sheet. A crystal's have r²SCAN's shift from spin–orbit coupling, which nothing else has, and a glass's lie in the tails of its bands. No energy has vibrations or temperature.", "known_errors": "Against 10 measured levels of dangling bonds at Si and SiC under SiO₂, HSE06 was 0.58 eV off on average (28% of the gap). That failed our check, as it did no better between like cases than predicting no change. On Si its +1/0 levels were on average 0.31 eV too low (28%), and its 0/−1 levels 0.13 eV too high (12%). On SiC those of a C adatom over a second-layer C, which may not be the measured centre, were 2.01 eV too high (62%). Against 46 measured levels of main-group defects in bulk crystals, placed in the middle of such stacks' channels, HSE06 gave a value for 43, and was 0.13 eV off on average (7% of the gap). That missed our marks, but beat predicting no change between like cases. Against 24 measured levels of transition metals placed likewise, HSE06 was 0.18 eV off on average (13% of the gap). That passed our check. Against 7 measured valence offsets of heterojunctions, HSE06 was 0.12 eV off on average (23% of their size). That missed our marks, but beat predicting no change between like cases. HSE06's isotropic hyperfine couplings were a median of 22% from 9 measured ones. That missed our marks, but beat predicting no change between like cases. A 4×4 k-mesh moved r²SCAN's formation energies of seven defects by up to 0.03 eV (about 1%) in a stack on Si that is 12 Å wide, and a Si vacancy's by 0.18 eV (about 5%) in one of 11 Å. The search for forms had one round unless the method says two, and it can miss a lower one, above all in a glass. After one round, a harder search put some charge over 0.1 eV lower in r²SCAN in 18 of 70 random defects, by 0.55 eV on average (19% of those formation energies) and up to 1.3. After two, a third round did so in 8 of 50 others, by 0.47 eV on average (23% of those formation energies) and up to 1.0. A state with fewer than two unpaired electrons had our DFT code's light search for lower electronic states, and its standard one lowered none of 180 such states. In 139 defects, VASP's r²SCAN levels on the same structures differed by 0.02 eV on average (0.8% of the first layer's HSE06 gap).", "notes": ["In HSE06 the conduction band of Si reaches into the gap of Si₀.₇₅Ge₀.₂₅, to 0.82 eV, so a level or a Fermi level over that lies in that band."], "conventions": "Edges, levels and orbitals count from each functional's own valence edge of Si₀.₇₅Ge₀.₂₅, where that layer comes nearest to the defect. A formation energy has the Fermi level there, and exchanges atoms with H₂ molecules. Atoms keep their numbers in the clean stack. The near atoms' places count from the defect's centre, with z across the layers. Each is at its periodic image nearest that, so a bond may cross the cell's edge. An IAO charge is an atom's charge in our DFT code's intrinsic atomic orbitals. A distortion includes any shift of whole layers against each other, which so small a cell can exaggerate.", "band_edges_eV": {"HSE06": {"Si₀.₇₅Ge₀.₂₅": {"valence": 0.0, "conduction": 1.01}, "Si": {"valence": -0.16, "conduction": 0.82}}, "HISS": {"Si₀.₇₅Ge₀.₂₅": {"valence": 0.0, "conduction": 1.27}, "Si": {"valence": -0.18, "conduction": 1.07}}, "TASK": {"Si₀.₇₅Ge₀.₂₅": {"valence": 0.0, "conduction": 0.94}, "Si": {"valence": -0.14, "conduction": 0.71}}, "r²SCAN": {"Si₀.₇₅Ge₀.₂₅": {"valence": 0.0, "conduction": 0.67}, "Si": {"valence": -0.14, "conduction": 0.47}}, "G₀W₀ from HSE06, in the bulk crystal, on HSE06's scale, with no like correction to the defect's levels": {"known_error": "G₀W₀'s edges aren't shown to be better than the hybrids'. It has no vertex terms or vibrations, its gap of Si is 1.41 eV, or 26% over the 1.12 measured at room temperature, and a start from r²SCAN made seven crystals' gaps 6 to 15% narrower.", "Si₀.₇₅Ge₀.₂₅": {"valence": -0.55, "conduction": 0.72}, "Si": {"valence": -0.71, "conduction": 0.55}}}, "lowest held charges as the Fermi level rises through the gap of Si₀.₇₅Ge₀.₂₅": {"HSE06": ["+1", "−1"], "HISS": ["+1", "−1"], "TASK": ["+1", "−1"], "r²SCAN": ["+1", "−1"]}, "charge_transition_levels": [{"charges": "+1/0", "eV": {"HSE06": 0.72, "HISS": 0.95, "TASK": 0.54, "r²SCAN": 0.42}, "against Si₀.₇₅Ge₀.₂₅": {"in the gap": ["HSE06", "HISS", "TASK", "r²SCAN"]}, "in_HSE06": {"both_charges_can_be_the_lowest": false, "mass_weighted_distortion_angstrom_root_u": 0.9, "from the edges of Si₀.₇₅Ge₀.₂₅, eV": {"over_valence": 0.72, "under_conduction": 0.29}, "from the edges of Si, eV": {"over_valence": 0.88, "under_conduction": 0.1}, "at the fixed atoms of charge +1": {"vertical_level_eV": 0.77, "relaxation_energy_eV": 0.05}, "at the fixed atoms of charge 0": {"vertical_level_eV": 0.66, "relaxation_energy_eV": 0.05}, "eV in a cell of twice the area": 0.73}}, {"charges": "+1/−1", "eV": {"HSE06": 0.53, "HISS": 0.77, "TASK": 0.4, "r²SCAN": 0.31}, "against Si₀.₇₅Ge₀.₂₅": {"in the gap": ["HSE06", "HISS", "TASK", "r²SCAN"]}, "in_HSE06": {"both_charges_can_be_the_lowest": true, "mass_weighted_distortion_angstrom_root_u": 6.1, "note": "The two charges differ in their bonds, so the distortion and any relaxation energy include that rebonding, which may have a barrier.", "from the edges of Si₀.₇₅Ge₀.₂₅, eV": {"over_valence": 0.53, "under_conduction": 0.48}, "from the edges of Si, eV": {"over_valence": 0.69, "under_conduction": 0.29}, "eV in a cell of twice the area": 0.53}}, {"charges": "0/−1", "eV": {"HSE06": 0.34, "HISS": 0.6, "TASK": 0.26, "r²SCAN": 0.2}, "against Si₀.₇₅Ge₀.₂₅": {"in the gap": ["HSE06", "HISS", "TASK", "r²SCAN"]}, "in_HSE06": {"both_charges_can_be_the_lowest": false, "mass_weighted_distortion_angstrom_root_u": 6.3, "note": "The two charges differ in their bonds, so the distortion and any relaxation energy include that rebonding, which may have a barrier.", "from the edges of Si₀.₇₅Ge₀.₂₅, eV": {"over_valence": 0.34, "under_conduction": 0.67}, "from the edges of Si, eV": {"over_valence": 0.5, "under_conduction": 0.48}, "at the fixed atoms of charge −1": {"vertical_level_eV": 0.1, "relaxation_energy_eV": 0.24}, "eV in a cell of twice the area": 0.33}}], "U = E(q+1) + E(q−1) − 2E(q), in eV, by q": {"0": {"HSE06": -0.38, "HISS": -0.35, "TASK": -0.29, "r²SCAN": -0.23}}, "charge_states": [{"charge": "+1", "formation_energy_eV": {"HSE06": 1.01, "HISS": 0.85, "r²SCAN": 1.2}, "in_HSE06": {"net_spin_moment_mu_B": 0, "atoms": [{"atom": "H241", "bonds_angstrom": {"Si87": 1.595, "Si97": 1.599}, "bond_angles_degrees": [176.2], "iao_charge": -0.14}, {"atom": "Si87", "bonds_angstrom": {"H241": 1.595, "Si74": 2.339, "Si94": 2.343, "Si77": 2.346}, "bond_angles_degrees": [98.4, 102.0, 103.0, 115.9, 116.0, 117.1], "iao_charge": 0.22, "iao_charge_in_the_clean_stack": 0.0}, {"atom": "Si97", "bonds_angstrom": {"H241": 1.599, "Si82": 2.331, "Si107": 2.344, "Si102": 2.346}, "bond_angles_degrees": [100.6, 101.4, 101.6, 115.7, 116.1, 117.1], "iao_charge": 0.22, "iao_charge_in_the_clean_stack": 0.0}], "new_bonds_angstrom": {"Si87–H241": 1.59, "Si97–H241": 1.6}, "broken_bonds_angstrom": {"Si87–Si97": 3.19}, "largest_move_of_a_host_atom_angstrom": {"within 5 Å": 0.41, "beyond": 0.04}, "included_correction_for_periodic_images_eV": 0.06, "near_atoms_angstrom": {"H241": [0.02, -0.01, 0.02], "Si87": [0.39, -1.22, -0.95], "Si97": [-0.42, 1.24, 0.92], "Si94": [0.96, -2.8, 0.68], "Si82": [-0.94, 2.83, -0.7], "Si102": [-2.23, 0.34, 2.11], "Si74": [2.17, -0.32, -2.17], "Si107": [1.57, 1.62, 2.12], "Si77": [-1.6, -1.57, -2.14], "Si104": [2.73, -2.09, 2.06], "Ge106": [-0.95, -3.35, 2.05], "Ge84": [3.96, 0.35, -0.72], "Si114": [2.12, -0.27, 3.43], "Si95": [3.33, 2.21, 0.66], "Si117": [-1.54, -1.48, 3.45], "Si81": [-3.39, -2.12, -0.7], "Ge72": [-2.78, 2.13, -2.05]}}, "change of HSE06's formation energy in a cell of twice the area, eV": 0.0}, {"charge": "0", "formation_energy_eV": {"HSE06": 1.73, "HISS": 1.8, "r²SCAN": 1.62}, "in_HSE06": {"net_spin_moment_mu_B": 1, "atoms": [{"atom": "H241", "bonds_angstrom": {"Si97": 1.636, "Si87": 1.642}, "bond_angles_degrees": [178.7], "iao_charge": -0.11}, {"atom": "Si87", "bonds_angstrom": {"H241": 1.642, "Si74": 2.319, "Si94": 2.325, "Si77": 2.326}, "bond_angles_degrees": [98.5, 101.5, 101.5, 116.2, 116.7, 117.4], "iao_charge": 0.06, "iao_charge_in_the_clean_stack": 0.0}, {"atom": "Si97", "bonds_angstrom": {"H241": 1.636, "Si82": 2.317, "Si107": 2.325, "Si102": 2.327}, "bond_angles_degrees": [99.9, 101.4, 101.4, 115.6, 116.1, 117.9], "iao_charge": 0.07, "iao_charge_in_the_clean_stack": 0.0}], "new_bonds_angstrom": {"Si87–H241": 1.64, "Si97–H241": 1.64}, "broken_bonds_angstrom": {"Si87–Si97": 3.28}, "largest_move_of_a_host_atom_angstrom": {"within 5 Å": 0.46, "beyond": 0.06}, "hirshfeld_spins": {"Si87": 0.19, "Si97": 0.18}, "hyperfine_couplings_MHz": [{"atom": "Si97", "isotope": "Si-29", "isotropic": -128.3, "principal_values": [-187.4, -99.0, -98.7]}, {"atom": "Si87", "isotope": "Si-29", "isotropic": -124.2, "principal_values": [-185.3, -93.6, -93.6]}, {"atom": "H241", "isotope": "H-1", "isotropic": -55.9, "principal_values": [-70.0, -69.9, -27.9]}, {"atom": "Si74", "isotope": "Si-29", "isotropic": 5.2, "principal_values": [4.5, 4.9, 6.3]}], "localised_orbitals": [{"eV": 0.68, "spin": "up", "filling": 1.0, "share_on_the_near_atoms": 0.56, "largest_shares": {"Si87": 0.15, "Si97": 0.15, "H241": 0.09}}], "included_correction_for_periodic_images_eV": 0.0, "near_atoms_angstrom": {"H241": [0.0, 0.0, 0.0], "Si97": [-0.42, 1.26, 0.95], "Si87": [0.4, -1.25, -0.98], "Si94": [0.96, -2.81, 0.65], "Si82": [-0.94, 2.83, -0.67], "Si107": [1.55, 1.63, 2.12], "Si74": [2.17, -0.35, -2.18], "Si102": [-2.23, 0.37, 2.12], "Si77": [-1.58, -1.59, -2.15], "Si104": [2.72, -2.09, 2.05], "Ge106": [-0.94, -3.34, 2.04], "Si114": [2.12, -0.26, 3.42], "Ge84": [3.95, 0.35, -0.73], "Si95": [3.32, 2.2, 0.67], "Ge72": [-2.77, 2.12, -2.04], "Si117": [-1.54, -1.47, 3.44], "Si81": [-3.39, -2.1, -0.7]}}, "change of HSE06's formation energy in a cell of twice the area, eV": 0.01, "higher_forms_without_the_electronic_search": {"HSE06": [{"eV_higher": 0.13, "net_spin_moment_mu_B": 1, "new_bonds_angstrom": {"Si82–H241": 1.59}}], "r²SCAN": [{"eV_higher": 0.04, "net_spin_moment_mu_B": 1, "new_bonds_angstrom": {"Si97–H241": 1.63, "Si107–H241": 1.63}, "broken_bonds_angstrom": {"Si97–Si107": 3.26}}, {"eV_higher": 0.11, "net_spin_moment_mu_B": 1, "new_bonds_angstrom": {"Si82–H241": 1.58, "Si97–H241": 1.67}, "broken_bonds_angstrom": {"Si82–Si97": 3.25}}, {"eV_higher": 0.15, "net_spin_moment_mu_B": 1, "new_bonds_angstrom": {"Si82–H241": 1.58}}, {"eV_higher": 0.18, "net_spin_moment_mu_B": 1, "new_bonds_angstrom": {"Si95–H241": 1.59}}, {"eV_higher": 0.28, "net_spin_moment_mu_B": 1, "new_bonds_angstrom": {"Si97–H241": 1.63}}]}}, {"charge": "−1", "formation_energy_eV": {"HSE06": 2.06, "HISS": 2.4, "r²SCAN": 1.82}, "in_HSE06": {"net_spin_moment_mu_B": 0, "atoms": [{"atom": "H241", "bonds_angstrom": {"Si82": 1.635}, "iao_charge": -0.22}], "new_bonds_angstrom": {"Si82–H241": 1.64}, "largest_move_of_a_host_atom_angstrom": {"within 5 Å": 0.44, "beyond": 0.07}, "included_correction_for_periodic_images_eV": 0.04, "near_atoms_angstrom": {"Si97": [-0.31, 0.84, 0.72], "Si87": [0.28, -0.93, -0.72], "Si82": [-0.57, 2.86, -0.42], "Si94": [0.93, -2.74, 0.65], "Si107": [1.51, 1.55, 2.04], "Si74": [2.1, -0.31, -2.1], "Si102": [-2.18, 0.31, 2.05], "Si77": [-1.56, -1.52, -2.09], "H241": [0.7, 3.31, 0.51], "Ge72": [-2.59, 2.19, -1.92], "Si104": [2.71, -2.1, 2.06], "Si95": [3.31, 2.2, 0.66], "Ge106": [-0.94, -3.36, 2.05], "Si114": [2.14, -0.27, 3.42], "Ge84": [3.96, 0.36, -0.74], "Si81": [-3.39, -2.1, -0.71], "Si117": [-1.55, -1.49, 3.44]}}, "change of HSE06's formation energy in a cell of twice the area, eV": 0.01, "higher_forms_without_the_electronic_search": {"r²SCAN": [{"eV_higher": 0.05, "net_spin_moment_mu_B": 0, "new_bonds_angstrom": {"Si95–H241": 1.62}}, {"eV_higher": 0.16, "net_spin_moment_mu_B": 0, "new_bonds_angstrom": {"Si103–H241": 1.68}}, {"eV_higher": 0.19, "net_spin_moment_mu_B": 0, "new_bonds_angstrom": {"Si97–H241": 1.67}}]}}], "agreement_of_the_functionals": {"formation_energies_of_one_sign": "3 of 3"}, "run_times": ["r²SCAN relaxation in our DFT code, 29 runs (240 to 241 atoms): 57 to 893 s each on 16 vCPUs (AMD EPYC, Intel Xeon, Intel Xeon Platinum 8259CL).", "search of the defect's forms with the learned potential PET-MAD, 2 runs (241 atoms): 289 to 420 s each on 16 vCPUs (AMD EPYC).", "r²SCAN single point with a search for lower states in our DFT code, 4 runs (240 to 241 atoms): 108 to 239 s each on 16 vCPUs (AMD EPYC, Intel Xeon).", "r²SCAN rough single points on the proposed forms in our DFT code, 4 runs (241 atoms): 52 to 303 s each on 16 vCPUs (AMD EPYC, Intel Xeon).", "relaxations with a learned potential, and not DFT, 6 runs (241 atoms): 6 to 14 s each on one shared H100.", "HSE06 relaxation in our DFT code (240 atoms): 16 s on one H200.", "HSE06 single point with a search for lower states in our DFT code (240 atoms): 34 s on one H200.", "HSE06 relaxation in our DFT code, 2 runs (241 atoms): 467 to 620 s each on 16 vCPUs (Intel Xeon, Intel Xeon 6975P-C).", "HSE06 relaxation in our DFT code, 2 runs (241 atoms): 353 to 638 s each on 32 vCPUs (AMD EPYC, Intel Xeon).", "HSE06 single point with a search for lower states in our DFT code, 3 runs (241 atoms): 618 to 869 s each on 32 vCPUs (AMD EPYC).", "HISS single point with a search for lower states in our DFT code, 3 runs (241 atoms): 51 to 58 s each on one H100.", "HISS single point with a search for lower states in our DFT code (240 atoms): 56 s on one H200.", "TASK single point with a search for lower states in our DFT code, 3 runs (241 atoms): 12 to 14 s each on one H100.", "TASK single point with a search for lower states in our DFT code (240 atoms): 107 s on 16 vCPUs (AMD EPYC).", "HSE06 single point with a search for lower states in our DFT code, 3 runs (241 atoms): 41 to 52 s each on one H100.", "HSE06 relaxation in our DFT code, 4 runs (480 to 481 atoms): 31 to 59 s each on one H100."]}